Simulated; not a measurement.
{"material": "amorphous SiO₂/largely crystalline HfO₂ with an oxide layer of 75% Pm and 25% Sn", "family": "dipole layers between amorphous silica and largely crystalline hafnia", "design": {"dopant": "Sn", "codopant": "Pm", "share": 75}, "added_cations_1e14_per_cm2": {"Pm": 5.44, "Sn": 1.81}, "method": "Learned potentials made this structure. NEP89 quenched the two films, and PET-MAD relaxed them, and then, with every mass set to 25 u, melted the middle of the stack at 5000 K, held it at 3200 K for 4.5 ps, cooled it to 1400 K in 9 ps and then to 100 K, and relaxed it. r²SCAN in our DFT code at 500 eV (PAW, Γ point, dipole correction) then relaxed it for up to 12 steps, towards 0.12 eV/Å. Atoms tagged 0 stayed where the potentials put them, and those tagged 2 moved as one body. The undoped stacks' and crystalline oxides' values were calculated beforehand in our DFT code, with the same PAW files. A threshold shift is the vacuum step of a blank, which is the same stack with a layer of HfO₂, less this stack's. The learned potential is poor for open 4f shells, so it melted La in place of Pm, and only the DFT relaxation tells the two apart. There Pm is trivalent, with its 4f electrons held in the core, so their levels are left out of the gap.", "check_against_measurements": "This method missed its check: for six elements, differences between mean shifts were 0.32 V off, where 0.25 was allowed and predicting no change gives 0.44. That supports a large change's direction, and not its size. The other quantities are unchecked. No measured shift was compared for Pm. No measured shift was compared for Sn.", "limits": "There is no silicon channel, gate metal or fixed charge, and the layer was put at the interface by hand. The potentials have no explicit long-range electrostatics. PET-MAD's energies favour large dipoles more than r²SCAN's do, so it probably exaggerates differences between layers. The slab's free faces can set its gap. The melt's height is fixed by an assumed volume for each oxide, which the added thickness mostly repeats.", "note": "This is one small glass. Its step scatters from glass to glass by 0.6 to 1.2 V, depending on the layer, so only the mean of many is a prediction. A state's shares are as our DFT code divides it among the atoms, and another division would give other shares.", "caution": "Some of these results are doubtful; see the notes after them.", "zero_of_the_shifts": "The blank only adds HfO₂ to HfO₂, which should shift nothing, yet its vacuum step lies 0.26 ± 0.05 V from that of the stack with no layer, for an unknown cause. So the zero of these shifts is unsure by about that much, and those from the blank were mostly more negative than the measured ones.", "threshold_shift_of_all_cells_V": {"mean": -0.425, "standard_error": 0.08, "cells": 123, "mean_from_the_stack_with_no_layer": -0.168}, "r2SCAN": {"vacuum_step_hafnia_less_silica_eV": -1.639, "slab_gap_eV": 3.839, "highest_filled_state_shares": {"O": 0.66, "Si": 0.02, "Hf": 0.02, "Pm": 0.01, "Sn": 0.29}, "lowest_empty_state_shares": {"O": 0.58, "Si": 0.04, "Hf": 0.04, "Pm": 0.08, "Sn": 0.26}, "threshold_shift_V": 0.723, "largest_force_left_eV_per_angstrom": 0.074, "dopants": {"Pm": {"effective_coordination_number": 5.61, "oxygen_bond_angstrom": 2.372, "share_of_its_oxygens_on_Si": 0.57, "share_of_its_oxygens_on_Hf": 0.43}, "Sn": {"effective_coordination_number": 3.91, "oxygen_bond_angstrom": 2.108, "share_of_its_oxygens_on_Si": 0.62, "share_of_its_oxygens_on_Hf": 0.38}}, "Si_O_Si_bridges": 41, "oxygens_on_one_Si": 15, "O_O_bonds": 1}, "structure_from_the_learned_potentials": {"cell_angstrom": [10.5, 10.5, 30.0], "elements": "O O O O O O O O O O Si O O Si O Si O Si Si Si O O Si O Si Si O O O O O O O O O Si Si Si Si O O O O Si Si Si Si O O O O O O Si O Si Si Si O Si Si O O O Si O O O O O O O O O Hf O O Hf O O O O Hf Hf O Hf Hf O O O O O O O Hf Hf Hf O O O Hf O O O O Hf O O O O O Hf Hf O O O O Hf O O O Hf Hf O O Hf Hf O O O Hf O Hf O O Hf Hf O Hf O Hf O O O Pm O O O O Pm O O Pm O Pm O Sn Pm O Pm O Sn O O O", "tags": "111111010110011001101100110001111110100000001100101011010100010101000000212212122222111121121111122112211112221212222211212122112222211111212211111111111111111111111", "positions_angstrom": [[5.483, 4.657, 13.917], [10.392, 6.053, 13.944], [10.004, 10.112, 11.249], [1.533, 0.468, 9.849], [9.875, 5.751, 11.36], [0.317, 2.309, 11.425], [4.453, 9.65, 7.019], [0.6, 8.012, 12.418], [8.537, 1.467, 6.57], [7.983, 7.235, 10.401], [1.509, 4.621, 17.384], [7.376, 3.233, 5.257], [0.946, 4.693, 7.259], [5.052, 6.115, 13.274], [5.888, 0.186, 10.863], [6.876, 3.673, 9.181], [5.668, 2.308, 6.782], [3.014, 0.846, 12.793], [1.589, 1.988, 10.506], [7.638, 4.477, 6.298], [7.642, 4.614, 10.259], [6.986, 2.123, 9.678], [7.037, 1.801, 6.042], [3.736, 7.984, 9.078], [6.928, 4.106, 14.497], [0.064, 10.318, 9.715], [4.227, 7.091, 6.671], [0.634, 2.072, 6.851], [2.06, 8.692, 7.152], [6.788, 9.084, 12.702], [3.868, 6.227, 12.109], [4.342, 5.801, 10.773], [7.822, 5.238, 15.406], [3.175, 0.487, 17.021], [8.605, 7.61, 12.755], [10.15, 5.696, 7.283], [7.096, 7.737, 11.711], [1.544, 3.213, 7.588], [5.978, 0.838, 9.429], [6.539, 0.26, 5.665], [0.088, 8.867, 8.985], [5.784, 6.479, 8.648], [7.687, 3.846, 7.796], [4.573, 2.698, 7.908], [6.0, 10.494, 12.45], [4.875, 7.11, 9.846], [0.469, 8.68, 7.403], [9.09, 5.178, 6.158], [2.757, 5.715, 17.158], [5.279, 3.87, 8.823], [8.944, 8.293, 16.4], [10.352, 9.984, 6.627], [2.917, 1.888, 11.517], [0.46, 9.624, 12.564], [9.738, 0.863, 8.757], [10.016, 6.823, 12.575], [5.798, 6.813, 7.04], [8.75, 5.829, 10.176], [4.536, 1.378, 8.864], [9.944, 0.983, 7.157], [3.575, 8.362, 7.489], [4.471, 0.067, 13.02], [6.461, 5.6, 6.211], [9.547, 0.52, 17.284], [6.073, 9.755, 6.882], [2.82, 1.471, 14.27], [9.519, 5.755, 8.776], [6.605, 8.215, 6.73], [3.15, 3.108, 7.247], [6.627, 10.364, 8.298], [1.504, 2.949, 9.176], [10.481, 7.232, 6.886], [4.616, 1.352, 22.925], [1.985, 10.136, 12.475], [1.113, 8.073, 24.315], [1.111, 9.327, 22.732], [1.429, 7.907, 18.809], [6.362, 5.489, 23.215], [1.133, 0.309, 19.1], [1.116, 6.602, 22.927], [6.362, 4.114, 24.685], [8.109, 9.329, 22.732], [9.863, 5.491, 23.215], [4.615, 2.822, 24.317], [4.566, 5.154, 19.113], [9.714, 1.123, 19.281], [7.888, 9.808, 17.304], [2.69, 2.748, 20.359], [8.113, 6.605, 22.925], [2.904, 10.486, 20.961], [4.436, 7.732, 18.987], [1.116, 4.076, 22.735], [2.799, 7.951, 20.948], [4.707, 2.45, 18.922], [1.081, 3.996, 20.711], [1.119, 9.197, 20.505], [4.579, 9.092, 20.666], [2.865, 1.674, 24.742], [2.862, 4.115, 24.693], [4.705, 10.374, 19.132], [6.362, 1.303, 19.41], [9.858, 1.676, 24.742], [2.865, 6.926, 24.743], [6.332, 10.461, 21.098], [6.494, 6.493, 12.635], [3.087, 1.1, 18.998], [6.337, 5.24, 21.012], [6.362, 9.366, 24.69], [8.113, 1.357, 22.916], [4.613, 6.604, 22.923], [8.054, 10.414, 19.282], [9.86, 0.24, 23.216], [4.576, 3.76, 20.6], [6.362, 6.923, 24.742], [9.863, 6.925, 24.741], [4.619, 9.328, 22.73], [4.61, 4.077, 22.734], [2.862, 0.24, 23.215], [1.186, 5.114, 18.962], [6.306, 7.876, 20.836], [1.112, 1.352, 22.932], [2.813, 6.574, 19.469], [4.614, 8.073, 24.315], [9.814, 8.066, 20.353], [2.863, 9.366, 24.684], [8.113, 2.824, 24.311], [6.286, 6.509, 19.264], [6.57, 2.907, 15.462], [8.113, 4.081, 22.729], [6.368, 1.672, 24.74], [8.112, 8.074, 24.316], [9.861, 4.117, 24.686], [6.365, 0.237, 23.214], [6.32, 2.757, 20.884], [6.573, 0.868, 17.396], [8.114, 3.995, 20.536], [8.042, 8.971, 20.684], [8.084, 2.469, 19.142], [1.113, 2.825, 24.319], [2.855, 5.253, 21.081], [2.864, 5.487, 23.22], [9.858, 9.367, 24.687], [9.872, 10.495, 21.054], [6.237, 9.262, 15.988], [1.076, 1.074, 15.871], [10.278, 10.36, 13.827], [5.721, 8.057, 10.796], [1.787, 3.048, 17.308], [10.156, 2.719, 20.398], [7.446, 7.588, 14.852], [5.744, 6.432, 17.143], [10.296, 2.676, 14.738], [9.713, 6.884, 18.26], [7.586, 8.095, 18.662], [5.189, 1.174, 15.518], [0.144, 5.091, 16.603], [4.692, 4.592, 16.991], [4.309, 8.161, 16.605], [9.846, 5.152, 21.113], [9.095, 1.746, 12.741], [6.808, 1.074, 13.305], [9.682, 4.504, 14.882], [8.149, 3.832, 13.441], [4.721, 7.102, 14.506], [7.97, 5.368, 19.026]]}, "structure_after_r2SCAN": {"cell_angstrom": [10.5, 10.5, 30.0], "elements": "O O O O O O O O O O Si O O Si O Si O Si Si Si O O Si O Si Si O O O O O O O O O Si Si Si Si O O O O Si Si Si Si O O O O O O Si O Si Si Si O Si Si O O O Si O O O O O O O O O Hf O O Hf O O O O Hf Hf O Hf Hf O O O O O O O Hf Hf Hf O O O Hf O O O O Hf O O O O O Hf Hf O O O O Hf O O O Hf Hf O O Hf Hf O O O Hf O Hf O O Hf Hf O Hf O Hf O O O Pm O O O O Pm O O Pm O Pm O Sn Pm O Pm O Sn O O O", "tags": "111111010110011001101100110001111110100000001100101011010100010101000000212212122222111121121111122112211112221212222211212122112222211111212211111111111111111111111", "positions_angstrom": [[5.131, 4.432, 13.549], [10.196, 5.927, 13.95], [9.979, 10.092, 11.25], [1.517, 0.46, 9.844], [9.804, 5.816, 11.369], [0.245, 2.282, 11.373], [4.453, 9.65, 7.019], [0.422, 8.012, 12.6], [8.537, 1.467, 6.57], [7.914, 7.256, 10.428], [0.987, 4.635, 17.195], [7.376, 3.233, 5.257], [0.946, 4.693, 7.259], [4.784, 5.95, 13.063], [5.82, 0.092, 10.818], [6.876, 3.673, 9.181], [5.668, 2.308, 6.782], [2.91, 0.834, 12.748], [1.534, 1.986, 10.488], [7.638, 4.477, 6.298], [7.616, 4.643, 10.243], [6.98, 2.121, 9.695], [7.037, 1.801, 6.042], [3.736, 7.984, 9.078], [6.524, 3.902, 14.253], [0.051, 10.314, 9.715], [4.227, 7.091, 6.671], [0.634, 2.072, 6.851], [2.06, 8.692, 7.152], [6.53, 8.958, 12.768], [3.637, 6.16, 11.892], [4.208, 5.704, 10.608], [7.308, 5.111, 15.188], [2.717, 0.545, 16.839], [8.376, 7.504, 12.858], [10.15, 5.696, 7.283], [6.96, 7.65, 11.74], [1.544, 3.213, 7.588], [5.978, 0.838, 9.429], [6.539, 0.26, 5.665], [0.088, 8.867, 8.985], [5.784, 6.479, 8.648], [7.687, 3.846, 7.796], [4.573, 2.698, 7.908], [5.962, 10.455, 12.411], [4.819, 7.052, 9.81], [0.469, 8.68, 7.403], [9.09, 5.178, 6.158], [2.253, 5.684, 16.883], [5.279, 3.87, 8.823], [8.436, 8.159, 16.248], [10.352, 9.984, 6.627], [2.85, 1.89, 11.506], [0.422, 9.627, 12.564], [9.738, 0.863, 8.757], [9.838, 6.81, 12.656], [5.798, 6.813, 7.04], [8.713, 5.868, 10.162], [4.536, 1.378, 8.864], [9.944, 0.983, 7.157], [3.575, 8.362, 7.489], [4.448, 0.226, 13.048], [6.461, 5.6, 6.211], [9.084, 0.487, 17.017], [6.073, 9.755, 6.882], [2.555, 1.403, 14.214], [9.519, 5.755, 8.776], [6.605, 8.215, 6.73], [3.15, 3.108, 7.247], [6.627, 10.364, 8.298], [1.504, 2.949, 9.176], [10.481, 7.232, 6.886], [4.087, 1.366, 22.672], [1.984, 10.034, 12.417], [0.585, 8.088, 24.061], [0.582, 9.341, 22.478], [0.864, 7.9, 18.581], [5.834, 5.503, 22.961], [0.636, 0.312, 18.843], [0.587, 6.616, 22.673], [5.833, 4.128, 24.431], [7.581, 9.343, 22.478], [9.334, 5.505, 22.961], [4.086, 2.836, 24.063], [4.057, 5.173, 18.846], [9.214, 1.13, 19.002], [7.419, 9.764, 17.064], [2.195, 2.777, 20.151], [7.584, 6.619, 22.671], [2.369, 10.506, 20.732], [3.922, 7.76, 18.681], [0.588, 4.09, 22.481], [2.291, 7.978, 20.685], [4.211, 2.486, 18.679], [0.579, 4.014, 20.469], [0.589, 9.21, 20.248], [4.063, 9.102, 20.414], [2.336, 1.688, 24.489], [2.334, 4.129, 24.439], [4.192, 10.43, 18.948], [5.862, 1.309, 19.18], [9.33, 1.69, 24.488], [2.336, 6.94, 24.489], [5.846, 10.471, 20.854], [6.284, 6.373, 12.587], [2.578, 1.135, 18.815], [5.816, 5.258, 20.753], [5.834, 9.38, 24.436], [7.585, 1.371, 22.662], [4.085, 6.618, 22.67], [7.569, 10.416, 19.022], [9.332, 0.254, 22.962], [4.079, 3.792, 20.35], [5.833, 6.937, 24.488], [9.334, 6.939, 24.487], [4.09, 9.342, 22.476], [4.082, 4.091, 22.48], [2.334, 0.254, 22.961], [0.698, 5.167, 18.753], [5.766, 7.89, 20.589], [0.584, 1.366, 22.678], [2.297, 6.612, 19.216], [4.086, 8.087, 24.061], [9.292, 8.077, 20.136], [2.335, 9.38, 24.43], [7.584, 2.838, 24.057], [5.792, 6.516, 19.023], [6.066, 2.732, 15.203], [7.584, 4.095, 22.475], [5.839, 1.686, 24.486], [7.584, 8.088, 24.062], [9.333, 4.131, 24.432], [5.837, 0.251, 22.96], [5.817, 2.78, 20.642], [6.084, 0.796, 17.204], [7.622, 4.001, 20.276], [7.52, 8.985, 20.434], [7.577, 2.472, 18.892], [0.584, 2.839, 24.065], [2.345, 5.291, 20.831], [2.335, 5.501, 22.966], [9.329, 9.381, 24.433], [9.359, 10.523, 20.794], [5.71, 9.172, 15.801], [0.712, 1.125, 15.736], [10.298, 10.454, 13.806], [5.611, 7.971, 10.816], [1.278, 3.06, 17.159], [9.674, 2.747, 20.078], [6.91, 7.428, 14.773], [5.326, 6.378, 16.898], [10.022, 2.706, 14.635], [9.196, 6.884, 18.098], [7.109, 8.083, 18.462], [4.672, 1.042, 15.463], [-0.446, 5.078, 16.534], [4.202, 4.538, 16.756], [3.877, 7.964, 16.311], [9.33, 5.158, 20.868], [9.067, 1.726, 12.708], [6.957, 0.968, 13.095], [9.221, 4.467, 14.77], [7.859, 3.664, 13.319], [4.41, 6.872, 14.339], [7.489, 5.388, 18.794]]}, "notes_on_the_results": {"known_limit": "Where our DFT code holds a lanthanide's 4f shell in the core, it uses pslibrary's PAW files with an added f projector. That projector was set by agreement with VASP, so a repeat in VASP isn't wholly independent. "}, "run_times": ["melt and quench of 2 cells with the learned potential PET-MAD, 64 runs (165 atoms): 2,199 to 6,314 s each on 4 vCPUs (AMD EPYC, Intel Xeon).", "r²SCAN relaxation in our DFT code, 126 runs (165 atoms): 157 to 1,215 s each on 16 vCPUs (AMD EPYC, Intel Xeon).", "HSE06 single point in our DFT code, 4 runs (165 atoms): 413 to 1,012 s each on 16 vCPUs (AMD EPYC, Intel Xeon)."]}